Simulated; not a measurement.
{"formula": "ErRh3B2", "space_group": "P6/mmm", "property": "optical response and colour of a metal", "method": {"name": "r²SCAN", "program": "our DFT code", "known_error": "In our tests on 21 metals, its reflectance near 633 nm missed the measured one by 4 percentage points in the median, but by 19 to 28 in copper, TiN and AuAl₂, and in an earlier test by 38 in VN."}, "notes": ["The spectrum is that of independent particles, without local fields or spin–orbit coupling. The free electrons' damping isn't calculated, but taken as 0.1 eV. The transitions between bands are smeared by 0.1 eV, and their lifetimes, which would smooth peaks and dips, are left out.", "A reflectance is a flat surface's at normal incidence, and the colour is that of its mirror reflection in daylight. They and ε are means over polarisations. The film is free-standing and has that mean ε, and the sunlight is AM1.5G. The sphere is far smaller than the wavelength, and a value for a range is a mean over photon energy.", "The 4f electrons of Er are held in the core, so every transition from or to them is missing.", "The lowest plasmon is taken as the first energy at which ε₁ rises through zero with an ε₂ under 2, or under 5 if that zero is sharp. The strongest peak of energy loss can lie far higher. Over 8 eV ε₁ often grazes zero, so the plasmon can be many eV wide, and another zero could have counted. Its energy hasn't been tested against measurement.", "The remaining notes are on the crystal's structure and ground state.", "Er is calculated as trivalent, with its 4f electrons held in the core, so their moment and levels are left out. Its PAW file is pslibrary's, regenerated with an added f projector that was set by agreement with VASP."], "structure": {"cell": {"a": 5.364, "c": 3.114}, "sites": [["Er", "1a", 0, 0, 0], ["Rh", "3g", 0.5, 0, 0.5], ["B", "2c", "1/3", "2/3", 0]], "relaxed_in": "r²SCAN", "starting_structure": "a measured one from the Crystallography Open Database"}, "values": {"unscreened_plasma_energy_of_free_electrons_eV": 4.96, "least_unscreened_plasma_energy_over_polarisations_eV": 2.87, "polarisation_of_plasmon_and_onset": "along c", "lowest_plasmon_eV": 12.99, "interband_onset_eV": null, "reflectance_percent": {"450 nm": 47, "550 nm": 55, "633 nm": 58, "650 nm": 59}, "permittivity_at_633_nm": {"ε1": -1.9, "ε2": 16}, "interband_ε2": {"0.5 eV": 48, "0.75 eV": 37, "1 eV": 28, "1.25 eV": 25, "1.5 eV": 25, "2 eV": 15, "3 eV": 13, "5 eV": 8.1}, "plasmonic_quality_−ε1/ε2_at_633_nm": 0.12, "colour_CIELAB": {"L*": 79, "a*": 0, "b*": 7, "C*": 7}, "sunlight_absorbed_by_an_opaque_piece_percent": 40, "daylight_through_a_10_nm_film_percent": 29, "width_of_hyperbolic_range_eV": 0.0, "absorption_of_a_small_sphere_in_water_um2_per_um3": {"400 to 700 nm": 18, "700 to 1350 nm": 3.7}, "mean_interband_ε2_from_800_to_2500_nm": 32}, "ground_state": {"method": "r²SCAN", "program": "our DFT code", "energy_above_hull_meV_per_atom": 0, "magnetic_order_without_4f_moments": "none"}, "notes_on_the_results": {"notes": ["The free electrons' plasma energy is 4.96 eV (2.9 across c and 7.6 along c). The plasmon is given for light polarised along c, where the crystal conducts best. That polarisation's ε₁ first rises through zero at 2.80 eV, but with an ε₂ of 5.7 that is too damped to count as a plasmon. The lowest zero that is sharp, or has little loss, is the plasmon at 12.99 eV.", "Up to 8 eV, the mean ε₂ of the transitions between bands has a local peak of 8.3 at 6.9 eV. For light polarised along c, the ε₂ of the transitions between bands is already over 1 at 0.3 eV, the lowest energy that is looked at, so no onset is given. A clear window, in which it stays under 1 just above the plasmon, is looked for only where the plasmon lies under 5 eV.", "At 633 nm, by axis, ε is 3.4 + 19i across c and −12 + 9.0i along c. Depending on the polarisation, it reflects 50% across c and 74% along c, a contrast of 24 points.", "Between 0.5 and 5 eV, a small sphere of it in water absorbs with its most prominent peak at 4.36 eV, where its cross-section for each volume is 53 μm² per μm³ and ε is −1.1 + 6.3i for the polarisation that absorbs most. The sphere's plasmon needs ε₁ near −3.5 and a small ε₂.", "From 0.41 eV to 2.79 eV, ε₁ is negative for one polarisation and positive for another, and that is the widest of several such stretches. But to count as hyperbolic it has to be larger in size than ε₂ in both, and no such range is 0.05 eV wide. Within that stretch it comes nearest at 0.87 eV, where ε is 17 + 32i across c and −94 + 41i along c.", "The remaining notes are on the crystal's structure and ground state.", "The crystal's relaxation began in space group Cmmm with 6 atoms in the primitive cell, and ended within 0.03 Å of the higher symmetry of space group P6/mmm."]}, "run_times": {"this_property": ["Our DFT code, r²SCAN single point with independent-particle optics (6 atoms, 768 k-points, 46 empty bands): 5.3 min on 4 vCPUs (AMD EPYC)."]}}